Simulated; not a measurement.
{"formula": "SrNi(SO4)2", "space_group": "R-3", "property": "electric field gradients and quadrupole couplings", "method": {"name": "r²SCAN+U (U = 2.4 eV on Ni)", "program": "our DFT code", "known_error": "In our tests on 74 crystals, none a known magnet or with a U, 83 quadrupole couplings lay typically 10% from the measured ones, but small ones can be far off, and in four salts with nearly degenerate d orbitals Fe's Mössbauer splittings were mostly 1.6 to 3 times too large."}, "notes": ["The gradients are for atoms at rest. Vzz is the tensor's principal value of largest size. A coupling is the size of eQVzz/h, for the isotope's tabulated quadrupole moment Q (Stone, IAEA, INDC(NDS)-0833, 2021). A site's number counts its element's sites in the structure's order.", "The gradient at Ni is less sure than the known error says. In our repeats of gradients over 0.3 × 10²¹ V/m² that passed our other checks, our DFT code's and VASP's sizes differed by over a quarter at 17 of 48 sites of Ni and 12 of 44 of Ir, against 4% of all others.", "The gradients are those of the magnetic state, whose order, uneven filling of the orbitals or slight distortion can give a site a gradient or an asymmetry that the structure's symmetry forbids. Where it makes a site's atoms differ, the largest is given. An NQR line leaves out the hyperfine field of that order, which would split it.", "The remaining notes are on the crystal's structure and ground state.", "In our tests on oxides of divalent Mn or Ni, the gap in r²SCAN with a U was mostly too narrow, by up to 1.8 eV.", "r²SCAN+U can choose the wrong magnetic order, or give one to a crystal that really has none."], "caution": "The crystal's structure or ground state is in some doubt; see the notes after the results.", "values": {"sites": {"Sr": {"Vzz_1e21_V_per_m2": 2.48, "asymmetry": 0.0, "isotope": "87Sr", "quadrupole_coupling_size_MHz": 18.3, "highest_NQR_line_MHz": 3.05}, "Ni": {"Vzz_1e21_V_per_m2": -0.56, "asymmetry": 0.0, "isotope": "61Ni", "quadrupole_coupling_size_MHz": 2.2, "highest_NQR_line_MHz": 1.1}, "S": {"Vzz_1e21_V_per_m2": -0.25, "asymmetry": 0.0, "isotope": "33S", "quadrupole_coupling_size_MHz": 0.419, "highest_NQR_line_MHz": 0.209}, "O1": {"Vzz_1e21_V_per_m2": 12.7, "asymmetry": 0.0, "Vzz_axis": "along c (towards a neighbouring S)", "isotope": "17O", "quadrupole_coupling_size_MHz": 7.84, "highest_NQR_line_MHz": 2.35}, "O2": {"Vzz_1e21_V_per_m2": 13.6, "asymmetry": 0.32, "Vzz_axis": "towards a neighbouring S", "isotope": "17O", "quadrupole_coupling_size_MHz": 8.44, "highest_NQR_line_MHz": 2.48}}}, "structure": {"cell": {"a": 4.764, "c": 21.249}, "sites": [["Sr", "3a", 0, 0, 0], ["Ni", "3b", 0, 0, 0.5], ["S", "6c", 0, 0, 0.2459], ["O", "6c", 0, 0, 0.3158], ["O", "18f", 0.0083, 0.3002, 0.225]], "relaxed_in": "r²SCAN+U (U = 2.4 eV on Ni)", "starting_structure": "a calculated one from the Alexandria database"}, "ground_state": {"method": "r²SCAN+U", "program": "our DFT code", "energy_above_hull_meV_per_atom": 23, "magnetic_order": "ferromagnetic", "kind_of_order_is_decided_in_this_method": false}, "notes_on_the_results": {"notes": ["By Löwdin's projections, O1's p orbital along the axis of Vzz holds 1.44 electrons, and the two across it 1.76 each on average; O2's p orbital along the axis of Vzz holds 1.46 electrons, and the two across it 1.79 each on average. These counts move charge from anions to cations, so they compare only between sites with like neighbours, and to about 0.03 electron. In our tests such counts followed large changes of a gradient, but not always those of about 10%.", "The remaining notes are on the crystal's structure and ground state.", "The magnetic order is undecided, since the lowest states are too close to rank with confidence."]}, "run_times": {"this_property": ["Our DFT code, r²SCAN+U single point with electric field gradients (12 atoms, 338 k-points, spin-polarised): 15 s on 16 vCPUs (AMD EPYC).", "Our DFT code, r²SCAN+U single point (12 atoms, 338 k-points, spin-polarised): 17 s on 16 vCPUs (AMD EPYC).", "Together these used 8.5 vCPU-minutes."]}}